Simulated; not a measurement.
{"formula": "CuCrTiS4", "space_group": "P2", "property": "effective masses", "method": {"name": "r²SCAN without spin–orbit coupling or phonons, as the bare bands' conductivity masses, averaged over each edge's carriers at 300 K", "program": "The DFT code and BoltzTraP2 26.3.1", "known_error": "We have no test on magnets, whose masses depend strongly on the functional."}, "notes": ["A carrier's mass is the harmonic mean over directions.", "The distance to the next band is the least at one k-point, among the states within 0.1 eV of the edge.", "The moments are held in their order, which a real crystal may have lost at 300 K. Another order, even of nearly the same energy, can halve or double a heavy mass.", "The remaining notes are on the crystal's structure and ground state.", "r²SCAN can choose the wrong magnetic order, or give one to a crystal that really has none."], "caution": "Some of these results are doubtful; see the notes after them.", "values": {"electron_mass_mₑ": 2.1, "electron_masses_by_direction_mₑ": {"along b": 0.97, "at 2° from c": 3.3, "at 2° from the normal to the bc plane": 12}, "electron_density_of_states_mass_mₑ": 4.0, "effective_density_of_conduction_states_at_300_K_per_cm3": 2e+20, "distance_to_the_next_conduction_band_of_its_spin_eV": 0.0, "hole_mass_mₑ": 0.75, "hole_masses_by_direction_mₑ": {"at 9° from c": 0.53, "at 9° from the normal to the bc plane": 0.81, "along b": 1.1}, "hole_density_of_states_mass_mₑ": 1.1, "effective_density_of_valence_states_at_300_K_per_cm3": 3.1e+19, "distance_to_the_next_valence_band_of_its_spin_eV": 0.3}, "structure": {"cell": {"a": 5.88, "b": 6.97, "c": 5.931, "beta": 95.29}, "sites": [["Cu", "1a", 0, 0, 0], ["Cu", "1a", 0, 0.4775, 0], ["Cr", "1c", 0.5, 1.0545, 0], ["Cr", "1d", 0.5, 0.3154, 0.5], ["Ti", "1c", 0.5, 0.5508, 0], ["Ti", "1d", 0.5, 0.8214, 0.5], ["S", "2e", 0.2598, 0.8091, 0.8153], ["S", "2e", 0.2653, 0.3039, 0.812], ["S", "2e", 0.2643, 0.5599, 0.3147], ["S", "2e", 0.2674, 0.0622, 0.3117]], "relaxed_in": "r²SCAN", "starting_structure": "a calculated one from the Materials Project"}, "ground_state": {"method": "r²SCAN", "program": "dft", "energy_above_hull_meV_per_atom": 88, "magnetic_order": "antiferromagnetic"}, "notes_on_the_results": {"notes": ["The gap of these bands, 0.43 eV, is well under HSE06's, 1.01, but HSE06 can overstate the gaps of such compounds, so either may be the nearer.", "The real crystal may be a metal, without these band edges.", "The magnetic cell is twice as large as the crystal's primitive cell. That folds the bands, so the next band can be the same one, brought from another wavevector.", "The remaining notes are on the crystal's structure and ground state.", "The crystal's relaxation moved far from the starting structure.", "The crystal lies 88 meV per atom above another structure of this formula, one from the Materials Project in space group Imma.", "Without a U, the gap in r²SCAN of a compound with moments on an open d shell can be several times too narrow."]}, "run_times": {"this_property": ["r²SCAN single point with band energies, 7 runs (28 atoms, 80 k-points, spin-polarised): from 30 s (bands at 1 k-point) to 10 min (bands at 320 k-points) on 16 vCPUs, summing to 33 min.", "BoltzTraP2, band interpolation and Boltzmann transport (28 atoms, 16 bands, 749 irreducible k-points): 20 s on 4 vCPUs (AMD EPYC).", "Together these used 8.9 vCPU-hours."]}}